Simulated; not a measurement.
{"formula": "Pb4Zr3TiO12", "space_group": "Cm", "property": "Pockels effect", "method": {"name": "r²SCAN perturbation theory for χ⁽²⁾, the Raman tensors, the Born charges and the vibrations at Γ, in a clamped cell at 0 K and at low optical frequency", "program": "The DFT code, with our own scripts for combining those by Veithen, Gonze and Ghosez's formula", "known_error": "In our tests on ten bulk crystals with gaps over 1.5 eV in r²SCAN, a main entry was typically 16% from the measured one and 0.6 to 1.3 times it, but three or four times off against films of AlN and GaN, and other entries were rougher."}, "notes": ["r is in Voigt's notation, with x along a, y along b and z normal to both. Symmetry gives the entries that aren't listed, and all change sign in the inverted crystal.", "Each largest value is over all polarisations of the light and directions of the field. The field's sense, which isn't given, is the one that makes r positive, and its parts' signs follow that.", "A field E changes the refractive index n by −n³rE/2.", "The electrons' and the ions' parts are given for the six largest entries only.", "Where a cation has a lone pair, as Pb, Bi and Sn can, r²SCAN can greatly overstate the polar distortion, as it did in PbTiO₃ and Sn₂P₂S₆.", "The values leave out spin–orbit coupling.", "The remaining notes are on the crystal's structure and ground state.", "In a wide-gap oxide of Ti, V, Nb, Ta, Mo or W, the gap in r²SCAN is typically 0 to 15% below the measured edge of absorption, by our tests.", "With spin–orbit coupling a gap in r²SCAN is usually too narrow, so it needn't be nearer the real one than the gap without."], "structure": {"cell": {"a": 11.717, "b": 11.62, "c": 4.187, "beta": 91.04}, "sites": [["Pb", "2a", 0, 0, 0], ["Pb", "2a", 0.4882, 0, 0.0007], ["Pb", "4b", 0.2388, 0.2431, 0.9941], ["Zr", "2a", 0.7169, 0, 0.5518], ["Zr", "4b", 0.4684, 0.2524, 0.5506], ["Ti", "2a", 0.2217, 0, 0.5313], ["O", "2a", 0.2031, 0, 0.1003], ["O", "2a", 0.697, 0, 0.0725], ["O", "4b", 0.0772, 0.3811, 0.5991], ["O", "4b", 0.085, 0.1171, 0.6028], ["O", "4b", 0.324, 0.1224, 0.5955], ["O", "4b", 0.3277, 0.3656, 0.5997], ["O", "4b", 0.4475, 0.2468, 0.0699]], "relaxed_in": "r²SCAN", "starting_structure": "a calculated one from the Open Quantum Materials Database"}, "values": {"largest_r_pm_per_V": 12.9, "largest_n3r_pm_per_V": 169, "largest_n3r_over_the_permittivity_along_the_field_pm_per_V": 5.99, "of_the_largest_r": {"light_polarised": "at θ = 48° from z and φ = 115° from x", "field": "at θ = 62° from z and φ = 108° from x", "electrons_part_pm_per_V": 0.85, "ions_part_pm_per_V": 12.1, "clamped_permittivity_along_the_field": 57.9, "vibrations_that_give_most": [{"frequency_cm-1": 84, "part_pm_per_V": 5.26, "kinetic_energy": "43% on O, 37% on Pb and 18% on Zr"}]}, "of_the_largest_n3r_over_the_permittivity": {"light_polarised": "at θ = 64° from z and φ = 180° from x", "field": "at θ = 53° from z and φ = 180° from x", "refractive_index": 2.315, "r_pm_per_V": 10.8, "electrons_part_pm_per_V": 1.23, "ions_part_pm_per_V": 9.57, "clamped_permittivity_along_the_field": 22.4, "vibrations_that_give_most": [{"frequency_cm-1": 265, "part_pm_per_V": 2.45, "kinetic_energy": "75% on O and 17% on Zr"}, {"frequency_cm-1": 286, "part_pm_per_V": 1.3, "kinetic_energy": "93% on O"}]}, "r_pm_per_V": {"r11": 12.2, "r42": -10.4, "r23": -5.79, "r33": -5.26, "r62": 3.46, "r53": 2.62, "r31": 2.52, "r51": -1.98, "r13": 1.23, "r21": 0.93}, "electrons_parts_pm_per_V": {"r11": 0.89, "r42": -0.71, "r23": -0.69, "r33": -0.08, "r62": -0.09, "r53": 0.35}, "ions_parts_pm_per_V": {"r11": 11.3, "r42": -9.72, "r23": -5.1, "r33": -5.18, "r62": 3.55, "r53": 2.27}, "refractive_indices_for_light_polarised": {"at θ = 48° from z and φ = 180° from x": 2.309, "along b": 2.394, "at θ = 42° from z and φ = 0° from x": 2.399}}, "ground_state": {"method": "r²SCAN", "program": "dft", "energy_above_hull_meV_per_atom": 34, "magnetic_order": "none"}, "notes_on_the_results": {"notes": ["The electrons' response keeps r²SCAN's own gap, which is about 3.4 eV on its k-mesh, though a mesh can miss the band edges. The cell is clamped, as above its acoustic resonances, so the part that a piezoelectric strain adds is left out.", "The product n³r is largest for about the same light and field as r."]}, "run_times": {"this_property": ["r²SCAN DFPT Raman tensors and χ⁽²⁾ with their ground state (20 atoms, 16 k-points, 45-point k-mesh for the density and further k-points of its own for the field's response): 2.4 min on 16 vCPUs (AMD EPYC).", "r²SCAN DFPT Γ-point phonons, permittivity and Born charges with their ground state (20 atoms, 40 k-points, further k-points of its own for the field's response): 85 s on 16 vCPUs (AMD EPYC).", "Together these used 62 vCPU-minutes."]}}